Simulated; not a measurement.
{"formula": "Rb3Mn2F7", "space_group": "I4/mmm", "property": "Bader charges", "method": {"name": "r²SCAN+U (U = 1.7 eV on Mn), with Bader's analysis of the density", "program": "our DFT code", "known_error": "In our tests on over 100 crystals, our DFT code's and VASP's mean charges of an element differed by 0.01 e in the median, and by about 0.3 e at most, in perchlorates, where our DFT code's match a calculation with all the electrons."}, "notes": ["A Bader charge is not an oxidation state: in a salt it's usually smaller, and in an alloy it also counts how the atoms share the space.", "Our own script averages the atoms' charges, and gives any maximum of the density on a bond between two like atoms of a non-metal or metalloid to those atoms.", "The remaining notes are on the crystal's structure and ground state.", "In our tests on five chlorides and bromides, the gap in r²SCAN with a U was up to 1.5 eV too narrow. We have tested no fluoride, whose gap may be several eV too narrow.", "r²SCAN+U can choose the wrong magnetic order, or give one to a crystal that really has none."], "structure": {"cell": {"a": 4.242, "c": 22.304}, "sites": [["Rb", "2a", 0, 0, 0], ["Rb", "4e", 0, 0, 0.1853], ["Mn", "4e", 0, 0, 0.4043], ["F", "2b", 0, 0, 0.5], ["F", "4e", 0, 0, 0.3101], ["F", "8g", 0, 0.5, 0.0947]], "relaxed_in": "r²SCAN+U (U = 1.7 eV on Mn)", "starting_structure": "a calculated one, made by putting other elements into a structure from the Materials Project or the Crystallography Open Database and relaxing it with the learned potential PET-OMat"}, "values": {"mean_charges_e": {"Rb": 0.9, "Mn": 1.64, "F": -0.85}, "mean_basin_volumes_Å3": {"Rb": 24.6, "Mn": 9.7, "F": 15.2}}, "ground_state": {"method": "r²SCAN+U", "program": "our DFT code", "energy_above_hull_meV_per_atom": 0, "magnetic_order": "antiferromagnetic"}, "run_times": {"this_property": ["Our DFT code, r²SCAN+U single point with Bader charges (24 atoms, 100 k-points, spin-polarised): 43 s on 16 vCPUs (Intel Xeon)."]}}